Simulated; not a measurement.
{"formula": "ZnSiO3", "space_group": "C2/c", "property": "point defect", "of": {"defect": "interstitial Si"}, "method": {"name": "r²SCAN supercell at one k-point, searched from several starting structures in PBEsol, corrected for its size, and set against HSE06's band edges", "program": "VASP 6.6.1, with our DFT code for the band edges and the permittivity, and pydefect 0.10.1 for the correction", "known_error": "This sort of defect wasn't checked systematically, but donors' levels deeper than 0.1 eV were 0.4 eV from measured ones on average, and anion vacancies' 0.6 eV; formation energies were 0.5 eV off for Schottky and Frenkel pairs, nearly all in halides, and a like calculation of neutral oxygen vacancies was 0.8 eV off."}, "notes": ["Charges from +4 to 0 were calculated, in a supercell of 80 atoms whose images lie 9.8 Å apart. There, at one mean-value k-point, away from Γ, VASP relaxed 19 defect structures with PBEsol, and then, with r²SCAN, the best at each charge that the defect held. A relaxation stops, often at its first step in the second functional, once it is predicted to gain under 4 meV more in the first or 8 meV in the second, and that gain is counted. One that runs out of steps may have up to 50 meV left. The size correction (after Kumagai and Oba) uses a static permittivity of 6.1 to 9.9 by axis.", "The remaining notes are on the crystal's structure and ground state.", "The measured crystal that matches it was made under high pressure, and may be only metastable at normal pressure.", "The gap in r²SCAN is typically 20 to 30% too narrow, by our tests."], "caution": "Some of these results are doubtful; see the notes after them.", "values": {"host_band_gap_eV": 5.54, "stable_charges": [4, 2, 0], "further_charges_may_be_stable": true, "transition_levels": [{"charges": "+4/+2", "above_valence_band_eV": 3.01, "below_conduction_band_eV": 2.53}, {"charges": "+2/0", "above_valence_band_eV": 4.24, "below_conduction_band_eV": 1.3}], "formation_energy_with_fermi_level_at_valence_band_top_eV": {"+4": -7.53, "+3": -3.84, "+2": -1.51, "0": 6.97}, "formation_energy_with_fermi_level_in_mid_gap_eV": 3.56, "growth_for_these_energies": {"favours_the_defect": "most", "chemical_potentials_from_elements_at_0_K_eV": {"Si": -2.29}, "in_equilibrium_with": ["the phases into which the crystal would decompose, in its place", "elemental Zn", "solid SiO₂ from the Materials Project"]}, "opposite_growth": {"chemical_potentials_from_elements_at_0_K_eV": {"Si": -6.86}, "in_equilibrium_with": ["the phases into which the crystal would decompose, in its place", "O₂ gas at 1000 K and 1 bar", "solid Zn₂SiO₄ from the Materials Project"], "adds_to_formation_energy_eV": 4.58}}, "structure": {"cell": {"a": 9.8, "b": 9.204, "c": 5.294, "beta": 111.72}, "sites": [["Zn", "4e", 0, 0.109, 0.25], ["Zn", "4e", 0, 0.766, 0.25], ["Si", "8f", 0.1976, 0.4154, 0.2334], ["O", "8f", 0.1207, 0.2606, 0.1253], ["O", "8f", 0.1231, 0.0865, 0.644], ["O", "8f", 0.1448, 0.4735, 0.4737]], "relaxed_in": "r²SCAN", "starting_structure": "a measured one from the Crystallography Open Database"}, "ground_state": {"method": "r²SCAN", "program": "our DFT code", "energy_above_hull_meV_per_atom": 28, "magnetic_order": "none"}, "notes_on_the_results": {"notes": ["Aligned by the mean electrostatic potential, HSE06's valence-band top lies 0.98 eV below r²SCAN's, and its conduction-band bottom 0.37 eV above r²SCAN's, whose gap is 4.19 eV with the supercell's settings. Unless it is said below, a deep level stays put while those edges move, so its depth changes by that edge's shift.", "The level (+4/+2) takes more than one electron at once (negative U), and there the charge +3 lies 0.68 eV higher. The level (+2/0) is where those two charges cross, but the charge +1 may be stable between them, since no state was found that holds its electron, but with a calculated band mass of 0.43 free-electron masses that would be bound too tightly for a hydrogen-like model. The charge of 0 may not be stable at all, since the state at a charge of +1 may lie lower.", "At a charge of +2, it has 4 O at 1.66 to 2.02 Å, and one Zn atom has moved 1.5 Å away from it. At a charge of +4, it has 4 O at 1.60 to 1.67 Å, and one Zn atom has moved 1.7 Å away from it. At a charge of 0, it has 2 O at 1.62 to 1.78 Å, and one O atom has moved 1.6 Å off its site.", "These energies put the crystal 28 meV per atom above its competing phases of other formulas, which is within the functional's error, so it is taken as level with them, which narrows the chemical potentials' range or fixes them. From its element at 0 K, whatever else that would form, it costs 2.29 eV less.", "At a charge of +4 at least one starting structure didn't settle, or rearranged the whole cell, and is left out. No run was made at a negative charge, since the search stops where PBEsol shows no level of the defect's own for more electrons, so such a state isn't ruled out.", "These further numbers aren't settled. By r²SCAN's own states, at +4, +3, +2, +1 and 0, (+2/+1) lies 0.00 eV inside the conduction band.", "O₂ is taken as no richer than at 1000 K and 1 bar, and all else is at 0 K. With the Fermi level less than 1.88 eV above the valence-band top its energy is below zero, so it would form until it had pushed the Fermi level back.", "The size correction reaches 4.3 eV, so the energy at a charge of +4 and +3 is less sure. Only its likeliest places were calculated, so a lower one may have been missed. Only the nearest neighbours are listed, so longer bonds may be left out. HSE06 often makes so wide a gap too narrow, by a few tenths of an eV or, in the widest, by over 2 eV, so levels may lie further from one edge or both than is given, and one just inside the true gap may be missed. The edges' error also passes into the formation energies of charged states, and of those with a shallow or localised carrier."]}, "run_times": {"this_property": ["Our DFT code, r²SCAN single point (20 atoms, 45 k-points): 14 s on 4 vCPUs (Intel Xeon Platinum 8259CL).", "Our DFT code, HSE06 single point with band energies (20 atoms, 24 k-points, bands at 1 k-point): 40 s on 16 vCPUs (AMD EPYC).", "Our DFT code, r²SCAN single point with band energies (20 atoms, 90 k-points, bands at 4 k-points): 15 s on 4 vCPUs (AMD EPYC).", "Our DFT code, r²SCAN DFPT Γ-point phonons, permittivity and Born charges with their ground state (20 atoms, 45 k-points, further k-points of its own for the field's response): 4 s on one H100 GPU.", "pydefect, finite-size charge corrections, 18 runs: 2 to 3 s each on 4 vCPUs (AMD EPYC), summing to 39 s.", "Its runs, timed or not, include those on the perfect crystal, and any on an element, but not those behind its hull of competing phases."]}}